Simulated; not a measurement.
{"formula": "Zr2Ni3As3", "space_group": "Pnma", "property": "electric field gradients and quadrupole couplings", "method": {"name": "r²SCAN", "program": "our DFT code", "known_error": "In our tests on 74 crystals, 83 quadrupole couplings of various elements lay typically 10% from the measured ones, and within 25% four times in five, though small ones can be far off."}, "notes": ["The gradients are for atoms at rest. Vzz is the tensor's principal value of largest size. A coupling is the size of eQVzz/h, for the isotope's tabulated quadrupole moment Q (Stone, IAEA, INDC(NDS)-0833, 2021). A site's number counts its element's sites in the structure's order."], "caution": "Some of these results are doubtful; see the notes after them.", "structure": {"cell": {"a": 12.681, "b": 3.744, "c": 10.351}, "sites": [["Zr", "4c", 0.0047, 0.25, 0.1667], ["Zr", "4c", 0.2905, 0.25, 0.0721], ["Ni", "4c", 0.0152, 0.25, 0.5975], ["Ni", "4c", 0.2822, 0.25, 0.362], ["Ni", "4c", 0.3351, 0.25, 0.7767], ["As", "4c", 0.1016, 0.25, 0.3997], ["As", "4c", 0.145, 0.25, 0.7611], ["As", "4c", 0.3731, 0.25, 0.554]], "relaxed_in": "r²SCAN", "starting_structure": "a calculated one from the Materials Cloud three-dimensional crystals database, as copied in the data set Massive Atomic Diversity"}, "values": {"sites": {"Zr1": {"Vzz_1e21_V_per_m2": -3.25, "asymmetry": 0.63, "isotope": "91Zr", "quadrupole_coupling_size_MHz": 13.8, "highest_NQR_line_MHz": 3.89}, "Zr2": {"Vzz_1e21_V_per_m2": 2.13, "asymmetry": 0.11, "isotope": "91Zr", "quadrupole_coupling_size_MHz": 9.08, "highest_NQR_line_MHz": 2.72}, "Ni1": {"Vzz_1e21_V_per_m2": 0.86, "asymmetry": 0.14, "isotope": "61Ni", "quadrupole_coupling_size_MHz": 3.39, "highest_NQR_line_MHz": 1.7}, "Ni2": {"Vzz_1e21_V_per_m2": 3.13, "asymmetry": 0.16, "isotope": "61Ni", "quadrupole_coupling_size_MHz": 12.2, "highest_NQR_line_MHz": 6.15}, "Ni3": {"Vzz_1e21_V_per_m2": 1.64, "asymmetry": 0.02, "isotope": "61Ni", "quadrupole_coupling_size_MHz": 6.43, "highest_NQR_line_MHz": 3.21}, "As1": {"Vzz_1e21_V_per_m2": -4.69, "asymmetry": 0.21, "Vzz_axis": "at 60° to its shortest bond (to Ni)", "isotope": "75As", "quadrupole_coupling_size_MHz": 35.3, "highest_NQR_line_MHz": 17.8}, "As2": {"Vzz_1e21_V_per_m2": 4.86, "asymmetry": 0.72, "Vzz_axis": "towards a neighbouring Ni", "isotope": "75As", "quadrupole_coupling_size_MHz": 36.5, "highest_NQR_line_MHz": 19.8}, "As3": {"Vzz_1e21_V_per_m2": 4.0, "asymmetry": 0.41, "Vzz_axis": "towards a neighbouring Ni", "isotope": "75As", "quadrupole_coupling_size_MHz": 30.0, "highest_NQR_line_MHz": 15.4}}}, "ground_state": {"method": "r²SCAN", "program": "our DFT code", "energy_above_hull_meV_per_atom": 0, "magnetic_order": "none"}, "notes_on_the_results": {"notes": ["By Löwdin's projections, As1's p orbital along the axis of Vzz holds 1.33 electrons, and the two across it 1.31 each on average; As2's p orbital along the axis of Vzz holds 1.29 electrons, and the two across it 1.32 each on average; As3's p orbital along the axis of Vzz holds 1.29 electrons, and the two across it 1.32 each on average. These counts move charge from anions to cations, so they compare only between sites with like neighbours, and to about 0.03 electron. In our tests an imbalance of under 0.2 electron followed the gradient poorly.", "The gradient at Ni1, Ni2 and Ni3 is less sure than the known error says. In our repeats of gradients over 0.3 × 10²¹ V/m² that passed our other checks, our DFT code's and VASP's sizes differed by over a quarter at 17 of 48 sites of Ni and 12 of 44 of Ir, against 4% of all others.", "At Zr1, Zr2, Ni1, Ni2 and Ni3, a coarser mesh of k-points may change the gradient by up to a quarter, or by 0.04 × 10²¹ V/m² where it is small."]}, "run_times": {"this_property": ["Our DFT code, r²SCAN single point with electric field gradients, 2 runs (32 atoms): 39 s (108 k-points) and 74 s (216 k-points) on 16 vCPUs (AMD EPYC).", "Our DFT code, r²SCAN single point (32 atoms, 180 k-points): 82 s on 16 vCPUs (AMD EPYC).", "Together these used 52 vCPU-minutes."]}}